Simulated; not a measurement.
{"formula": "YbAgGe", "space_group": "P-62m", "property": "the elastic constants, and the bulk, shear and Young's moduli", "method": {"name": "small strains, starting from the crystal as relaxed in PBEsol", "program": "our DFT code", "run_in": "PBEsol", "as_run": ["Our DFT code strained the relaxed crystal, in PBEsol."], "in_general": "The cell is strained slightly along each independent direction, its atoms are relaxed, and the elastic constants are read from the stresses, in the ground state's own method and magnetic order. The moduli are Hill's means for a dense polycrystal at 0 K. They say how a perfect crystal gives at first, and nothing of when it yields or breaks. Our DFT code, VASP or ABINIT gives the forces and stresses, and our own scripts fit the constants to them. Outside our DFT code they also relax the atoms, and they correct VASP's stress for its cutoff."}, "notes": ["Our DFT code strained the relaxed crystal, in PBEsol."], "values": {"bulk_modulus_in_GPa": 80, "shear_modulus_in_GPa": 38, "Young's_modulus_in_GPa": 98}, "structure": {"cell": {"a": 7.011, "c": 4.207}, "sites": [["Yb", "3f", 0.4218, 0, 0], ["Ag", "3g", 0.7543, 0, 0.5], ["Ge", "1a", 0, 0, 0], ["Ge", "2d", "1/3", "2/3", 0.5]], "relaxed_in": "PBEsol", "starting_structure": "a measured one from the Crystallography Open Database"}, "notes_on_the_results": {"notes": ["Elastic constants in GPa (atoms relaxed under strains of about 2%, x along a and y in the plane of a and b): C₁₁ = 120, C₁₂ = 50.3, C₁₃ = 68.0, C₃₃ = 110, C₄₄ = 56.3.", "A polycrystal, by Hill's mean: bulk modulus 80.2 GPa, shear modulus 37.7 GPa, Young's modulus 97.7 GPa, Poisson's ratio 0.30."]}, "run_times": {"this_calculation": ["Our DFT code, PBEsol relaxation in a fixed cell for the elastic constants, 4 runs (9 atoms, 1,600 k-points): from 2.0 min (3 steps) to 7.0 min (4 steps) on 16 vCPUs (Intel Xeon), summing to 18 min."]}}